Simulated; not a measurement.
{"formula": "NiRh4Zn5", "space_group": "P4/mmm", "property": "relaxed structure and formation energy", "method": {"name": "r²SCAN", "program": "dft", "known_error": "On alloys and other crystals with few anions or none in our tests, it missed measured formation enthalpies by 0.05 eV per atom and volumes by 1.5% on average. Its competing phases and elements may have used any of our builds. Put on one zero, their energies agreed within 0.13 meV per atom in nine of ten, but about one magnetic run in fifty ended in another state."}, "notes": ["A learned potential took the relaxation's first steps, and DFT finished it. No distortion of lower symmetry was looked for, except any that an order of spins or orbitals brings, so the crystal may be unstable against one.", "The hull is built from a list of measured and predicted phases of these elements, in the same method. Most of those were relaxed by a learned potential and then loosely by DFT, which in a few left the potential's cell as it was.", "In our tests the cohesive energies of 22 transition metals missed by 0.4 eV per atom on average, and a compound carries its elements' errors in proportion.", "The states at the Fermi level are averaged over about 0.1 eV.", "A label such as Rh1 counts that element's sites, in the structure's order.", "The formation energy is relative to ferromagnetic fcc Ni, fcc Rh and hcp Zn.", "Our list of phases has no other structure of this formula, so none was compared."], "values": {"formation_energy_eV_per_atom": -0.406, "energy_above_hull_meV_per_atom": 4, "cohesive_energy_eV_per_atom": 3.78, "band_gap_eV": 0.0, "states_at_fermi_level_per_eV_per_atom": 0.41, "unenhanced_sommerfeld_coefficient_mJ_per_K2_per_mol_of_atoms": 0.97, "density_g_per_cm3": 10.21, "volume_Å3_per_atom": 12.96, "magnetic_order": "none", "dimensions_of_bonding": 3, "is_polar": false, "nearest_neighbours_Å": {"Ni–Zn": 2.5, "Rh–Zn": 2.56}, "neighbours": {"Ni": "8 Zn at 2.50 Å and 2 Rh at 2.83 Å", "Rh1": "8 Zn (4 at 2.56 and 4 at 2.59 Å), 1 Ni at 2.83 Å and 5 Rh (4 at 2.97 and 1 at 3.02 Å)", "Rh2": "8 Zn at 2.58 Å and 6 Rh (4 at 2.97, 1 at 3.00 and 1 at 3.02 Å)", "Zn1": "8 Rh at 2.58 Å and 6 Zn (4 at 2.97 and 2 at 3.01 Å)", "Zn2": "4 Ni at 2.50 Å, 4 Rh at 2.56 Å and 6 Zn (1 at 2.72, 4 at 2.97 and 1 at 2.99 Å)", "Zn3": "8 Rh (4 at 2.58 and 4 at 2.59 Å) and 6 Zn (4 at 2.97, 1 at 2.99 and 1 at 3.01 Å)"}, "shortest_distances_of_other_pairs_Å": {"Ni–Ni": 2.97}, "lowest_mixture_of_other_formulas": [{"formula": "NiRh5Zn6", "space_group": "Immm", "share_of_atoms": 0.8, "formation_energy_eV_per_atom": -0.414, "structure_is_from": "Alexandria"}, {"formula": "NiRh2Zn3", "space_group": "P-3m1", "share_of_atoms": 0.2, "formation_energy_eV_per_atom": -0.393, "structure_is_from": "Alexandria"}], "energy_above_that_mixture_meV_per_atom": 4}, "structure": {"cell": {"a": 2.969, "c": 14.71}, "sites": [["Ni", "1a", 0, 0, 0], ["Rh", "2g", 0, 0, 0.1925], ["Rh", "2g", 0, 0, 0.398], ["Zn", "1d", 0.5, 0.5, 0.5], ["Zn", "2h", 0.5, 0.5, 0.0924], ["Zn", "2h", 0.5, 0.5, 0.2955]], "relaxed_in": "r²SCAN", "before_relaxation": {"source": "a calculated one from the Alexandria database", "space_group": "P4/mmm", "cell": {"a": 3.016, "c": 14.886}, "sites": [["Ni", "1a", 0, 0, 0], ["Rh", "2g", 0, 0, 0.1926], ["Rh", "2g", 0, 0, 0.398], ["Zn", "1d", 0.5, 0.5, 0.5], ["Zn", "2h", 0.5, 0.5, 0.0929], ["Zn", "2h", 0.5, 0.5, 0.2956]]}}, "notes_on_the_results": {"notes": ["The relaxed crystal is itself among the listed phases, one from Alexandria.", "No lower state came from starting with parallel or opposed spins."]}, "run_times": {"relaxation_and_ground_state": ["The learned potential PET-OMat, first guess at the structure, which DFT may not use (10 atoms): 14 s on 4 vCPUs (AMD EPYC).", "r²SCAN single point, 6 runs (10 atoms): from 9 s (288 k-points, light settings) to 18 s (288 k-points, spin-polarised, light settings) on 4 vCPUs (AMD EPYC), summing to 92 s.", "r²SCAN single point, 4 runs (20 atoms, 144 k-points, spin-polarised, light settings): 13 to 16 s each on 16 vCPUs (AMD EPYC), summing to 59 s.", "r²SCAN relaxation (10 atoms, 324 k-points, 5 steps): 9 s on 16 vCPUs (AMD EPYC).", "r²SCAN single point with band energies (10 atoms, 507 k-points, bands at 175 k-points): 13 s on 16 vCPUs (AMD EPYC).", "Together these used 29 vCPU-minutes."]}}